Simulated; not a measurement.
{"formula": "Ag2O3", "space_group": "Fdd2", "property": "point defect", "of": {"defect": "Cl on O's site", "site": ["O", "8a", 0, 0, 0.0864]}, "method": {"name": "DD-RSH-CAM supercell at one k-point, with the atoms held where r²SCAN left them after a search in PBEsol, and corrected for its size", "program": "VASP 6.6.1, with our DFT code for the band gap and the permittivities, and pydefect 0.10.1 for the correction", "known_error": "Seventeen donors' levels were 0.19 eV from measured ones on average, but the six deeper than 0.1 eV were 0.4 off and the worst 1.7."}, "notes": ["Only the nearest neighbours are listed, so longer bonds may be left out.", "In our tests on nine oxides of Zn, Cd or main-group metals, DD-RSH-CAM's gap was always wider than the measured one, by 0.7 eV on average. So this gap may be too wide, and levels may lie nearer one edge or both than is given.", "The remaining notes are on the crystal's structure and ground state.", "In our tests on oxides and fluorides of Cu or Ag that is beyond divalent, the gap in r²SCAN was typically 45 to 65% narrower than HSE06's, which may itself be too wide."], "caution": "Some of these results are doubtful; see the notes after them.", "structure": {"cell": {"a": 10.495, "b": 12.902, "c": 3.695}, "sites": [["Ag", "16b", 0.1175, 0.2035, 0], ["O", "8a", 0, 0, 0.0864], ["O", "16b", 0.0173, 0.3323, 0.1199]], "relaxed_in": "r²SCAN", "starting_structure": "a measured one from the Crystallography Open Database"}, "values": {"host_band_gap_eV": 1.94, "stable_charges": [1, 0], "further_charges_may_be_stable": true, "transition_levels": [{"charges": "+1/0", "above_valence_band_eV": null, "below_conduction_band_eV": null}]}, "ground_state": {"method": "r²SCAN", "program": "our DFT code", "energy_above_hull_meV_per_atom": 86, "magnetic_order": "none"}, "notes_on_the_results": {"notes": ["Charges from +1 to −1 were calculated, in a supercell of 80 atoms whose images lie 10.5 Å apart. There, at one mean-value k-point, away from Γ, VASP relaxed ten defect structures with PBEsol, and then, with r²SCAN, the best at each charge that the defect held. A relaxation stops, often at its first step in the second functional, once it is predicted to gain under 4 meV more in the first or 8 meV in the second, and that gain is counted. One that runs out of steps may have up to 50 meV left. The size correction (after Kumagai and Oba) uses a static permittivity of 9.2 to 15.6 by axis. Of two sites it is on the one that is lowest at a charge of +1, by 0.60 eV in PBEsol. Its other charges were started only there, and on another site its levels may differ.", "VASP then ran DD-RSH-CAM on two of the defect's structures and on the perfect cell, with the atoms held. Those are the states that were stable in r²SCAN or might become so, and the hybrid hasn't tested any other charge. The valence-band top is the perfect cell's highest level, moved by r²SCAN's step from its k-point to the true top, and the gap of 1.9 eV is DD-RSH-CAM's by our DFT code. DD-RSH-CAM's share of exact exchange falls from 100% at short range to 9% at long range, which is the inverse of the crystal's electronic permittivity, and is half way between at 0.3 Å.", "A carrier that is widely spread in r²SCAN isn't shown to be localised in the hybrid. In so small a cell its exchange with itself and the size correction then make its level too deep, so that isn't settled.", "As the Fermi level rises through the gap, the defect's charge goes from +1 to 0. (+1/0) isn't settled, and came out 1.41 eV above the valence-band top and 0.53 eV below the conduction-band bottom. No negative state was found to be stable in the gap.", "Counting from the valence-band top, the study from r²SCAN's energies, in HSE06's gap of 1.8 eV, has (+1/0) shallow, about 0.075 eV from the conduction-band bottom by a hydrogen-like model.", "At a charge of +1, it has 4 Ag at 2.28 to 2.77 Å, where O had 4 Ag at 1.96 to 2.88 Å, and lies 0.3 Å off the site. At a charge of 0, with one unpaired electron and 34% of the atoms' spin on one Ag, it has 4 Ag at 2.28 to 2.76 Å, where O had 4 Ag at 1.96 to 2.88 Å, and lies 0.3 Å off the site.", "At a charge of 0, DD-RSH-CAM leaves a force of 1.0 eV/Å, net of any in the perfect cell, on an atom, so that state might gain up to some tenths of an eV by relaxing.", "At a charge of −1 the extra electrons spread widely from each of the search's usual starting structures that settled in PBEsol, whose conduction band lies too low. So three distorted starting structures were relaxed again at a k-point where that band lies 0.29 eV higher. None gave a settled structure with those electrons localised in the gap. A DX centre isn't ruled out."]}, "run_times": {"this_property": ["Our DFT code, r²SCAN DFPT permittivity and Born charges with their ground state (10 atoms, 192 k-points, further k-points of its own for the field's response): 16 s on 16 vCPUs (AMD EPYC).", "Our DFT code, RPA@r²SCAN dielectric matrix at one q-point with its ground state (10 atoms, 3 k-points, 1,123 empty bands, 150 eV screening cutoff): 14 s on 16 vCPUs (AMD EPYC).", "Our DFT code, DD-RSH-CAM single point (10 atoms, 192 k-points): 67 s on 16 vCPUs (AMD EPYC).", "Our DFT code, DD-RSH-CAM's screened stand-in single point with band energies (10 atoms, 192 k-points, bands at 5 k-points): 2.1 min on 16 vCPUs (AMD EPYC).", "Our DFT code, r²SCAN single point (10 atoms, 81 k-points): 11 s on 4 vCPUs (AMD EPYC).", "Our DFT code, HSE06 single point with band energies (10 atoms, 192 k-points, bands at 5 k-points): 1.9 min on 16 vCPUs (AMD EPYC).", "Our DFT code, r²SCAN single point with band energies (10 atoms, 192 k-points, bands at 4 k-points): 13 s on 4 vCPUs (AMD EPYC).", "Our DFT code, r²SCAN DFPT Γ-point phonons, permittivity and Born charges with their ground state (10 atoms, 192 k-points, further k-points of its own for the field's response): 2.8 min on 4 vCPUs (Intel Xeon Platinum 8488C).", "pydefect, finite-size charge corrections, 10 runs: 2 s each on 4 vCPUs, summing to 20 s.", "Its runs, timed or not, include those on the perfect crystal, and the semilocal search for the defect's structures."]}}